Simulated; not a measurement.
{"formula": "Sr3MgSn3", "space_group": "C2/m", "property": "electric field gradients and quadrupole couplings", "method": {"name": "r²SCAN", "program": "dft", "known_error": "In our tests on 74 crystals, 83 quadrupole couplings of various elements lay typically 10% from the measured ones, and within 25% four times in five, though small ones can be far off."}, "notes": ["The gradients are for atoms at rest. Vzz is the tensor's principal value of largest size. A coupling is the size of eQVzz/h, for the isotope's tabulated quadrupole moment Q (Stone, IAEA, INDC(NDS)-0833, 2021). A site's number counts its element's sites in the structure's order.", "Spin–orbit coupling is left out, which can move the gradients at and beside Sn. In our tests it moved some heavy elements' by next to nothing, and Bi's in Bi₂Se₃ by over half."], "structure": {"cell": {"a": 12.215, "b": 5.042, "c": 15.927, "beta": 110.79}, "sites": [["Sr", "4i", 0.0231, 0, 0.3785], ["Sr", "4i", 0.0967, 0, 0.9215], ["Sr", "4i", 0.2406, 0, 0.2241], ["Mg", "4i", 0.2615, 0, 0.5922], ["Sn", "4i", 0.3718, 0, 0.4524], ["Sn", "4i", 0.3859, 0, 0.9241], ["Sn", "4i", 0.4613, 0, 0.766]], "relaxed_in": "r²SCAN", "starting_structure": "a calculated one from the Alexandria database"}, "values": {"sites": {"Sr1": {"Vzz_1e21_V_per_m2": 5.08, "asymmetry": 0.04, "isotope": "87Sr", "quadrupole_coupling_size_MHz": 37.5, "highest_NQR_line_MHz": 6.25}, "Sr2": {"Vzz_1e21_V_per_m2": -1.74, "asymmetry": 0.53, "isotope": "87Sr", "quadrupole_coupling_size_MHz": 12.8, "highest_NQR_line_MHz": 2.09}, "Sr3": {"Vzz_1e21_V_per_m2": -3.03, "asymmetry": 0.61, "isotope": "87Sr", "quadrupole_coupling_size_MHz": 22.4, "highest_NQR_line_MHz": 3.61}, "Mg": {"Vzz_1e21_V_per_m2": -0.45, "asymmetry": 0.76, "Vzz_axis": "at 59° to its shortest bond (to Sn)", "isotope": "25Mg", "quadrupole_coupling_size_MHz": 2.15, "highest_NQR_line_MHz": 0.592}, "Sn1": {"Vzz_1e21_V_per_m2": 19.0, "asymmetry": 0.3}, "Sn2": {"Vzz_1e21_V_per_m2": -19.8, "asymmetry": 0.54}, "Sn3": {"Vzz_1e21_V_per_m2": 17.1, "asymmetry": 0.61}}}, "ground_state": {"method": "r²SCAN", "program": "dft", "energy_above_hull_meV_per_atom": 26, "magnetic_order": "none"}, "notes_on_the_results": {"notes": ["At Sr1, Sr2, Sr3, Sn1, Sn2 and Sn3, a coarser mesh of k-points may change the gradient by up to a quarter, or by 0.04 × 10²¹ V/m² where it is small."]}, "run_times": {"this_property": ["r²SCAN single point with electric field gradients, 2 runs (14 atoms): 15 s (225 k-points) and 27 s (432 k-points) on 16 vCPUs (AMD EPYC)."]}}